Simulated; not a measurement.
{"formula": "MgZr2Ir9", "space_group": "P4/mmm", "property": "orbital make-up of the electronic states", "method": {"name": "r²SCAN, with Löwdin's projections of the states", "program": "our DFT code", "known_error": "In our tests on 61 crystals, our DFT code and VASP agreed within 0.05 eV on a centre and 1 point on a share nine times in ten, but another choice of orbitals often changes a share by 10 to 60% of itself, and typically moves a centre by 0.1 eV, or by 0.3 for an early metal's d and 0.7 for a metal's p."}, "notes": ["Our DFT code projects the states on free atoms' orbitals, made orthogonal by Löwdin's method, and our own script averages over energy, so counts and shares are approximate.", "A shell's centre is the mean energy of the middle 80% of its filled states, over all its element's atoms, and its marks are the means around their 10% and 90% points. Its count includes its share of the bonds, so a formally empty shell has one too.", "Energies are from the Fermi level, and states are counted down to −12 eV, or −17 for Zr 4d. A shell may have gaps between its marks, so its centre is a mean and needn't be a level. Weight in a distant band can pull a mark far out, and the centre too.", "Densities of states are of both spins, and are converged to about 5%, except beside narrow peaks and in dips. Those at the Fermi level are averaged over about 0.1 eV, so beside a steep edge they take in its tail.", "The rest of the states lies in shells that aren't named, such as most elements' outer s, or in no orbital, as between the atoms. Most metals' empty p shells aren't projected on, so their neighbours' counts and shares take in part of that weight.", "These states are calculated without spin–orbit coupling, which would split Ir 5d."], "caution": "The crystal's structure or ground state is in some doubt; see the notes after the results.", "structure": {"cell": {"a": 3.945, "c": 11.689}, "sites": [["Mg", "1a", 0, 0, 0], ["Zr", "2g", 0, 0, 0.3292], ["Ir", "1c", 0.5, 0.5, 0], ["Ir", "2e", 0, 0.5, 0.5], ["Ir", "2h", 0.5, 0.5, 0.3324], ["Ir", "4i", 0, 0.5, 0.1612]], "relaxed_in": "r²SCAN", "starting_structure": "a calculated one from the Alexandria database"}, "values": {"filled_shells": {"Zr 4d": {"electrons_per_atom": 3.1, "centre_eV": -3.3, "lower_mark_eV": -5.9, "upper_mark_eV": -0.8}, "Ir 5d": {"electrons_per_atom": 8.0, "centre_eV": -3.04, "lower_mark_eV": -5.5, "upper_mark_eV": -0.8}}, "states_at_the_fermi_level_per_eV_per_atom": 0.84, "mean_states_per_eV_per_atom_in_ranges_from_the_fermi_level": {"−1.5 to 0 eV": 1.11, "−0.3 to 0 eV": 0.94, "0 to 0.3 eV": 0.76, "0 to 1.5 eV": 0.52}, "shares_at_the_fermi_level_percent": {"Ir 5d": 74, "Zr 4d": 8, "the rest": 18}, "states_at_the_fermi_level_per_eV_per_atom_of_its_element": {"Zr 4d": 0.42, "Ir 5d": 0.83}}, "ground_state": {"method": "r²SCAN", "program": "our DFT code", "energy_above_hull_meV_per_atom": 56, "magnetic_order": "antiferromagnetic"}, "notes_on_the_results": {"notes": ["Within 1.5 eV of the Fermi level the density of states, per eV and atom and averaged over about 0.1 eV, is highest (1.44) at −1.15 eV. Within 1.5 eV of the Fermi level it is lowest (0.36) at +0.85 eV.", "The remaining notes are on the crystal's structure and ground state.", "DFT often gives a metal weak moments that the real one lacks, so this one's may not be real.", "The moments vanish in a run with spin–orbit coupling, so the magnetic order that is given may exist only without it."]}, "run_times": {"this_property": ["Our DFT code, r²SCAN single point with density of states (24 atoms, 243 k-points, 867-point k-mesh for the density of states, spin-polarised): 1.8 min on 16 vCPUs (Intel Xeon)."]}}